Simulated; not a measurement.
{"formula": "RbAgMgS2", "space_group": "Cmme", "property": "spin–orbit splittings at the band edges", "method": {"name": "r²SCAN with spin–orbit coupling", "program": "dft", "known_error": "In our tests on 11 semiconductors with no atom heavier than tellurium, r²SCAN's split-off energies were typically 5% under the measured ones (in Carrier and Wei, arXiv:cond-mat/0403409), while its gaps are usually too narrow, and its spin splittings have had only one test against measurement (Sakano et al., arXiv:1205.3005)."}, "notes": ["The bands, and so the gap, were made self-consistent with spin–orbit coupling, with no atom moved.", "The crystal has an inversion, which with time reversal keeps every level twofold, so no band's spins are split.", "Coordinates of k are in the reciprocal axes of the conventional cell.", "The remaining notes are on the crystal's structure and ground state.", "r²SCAN+rVV10 puts Cu's and Ag's filled d levels too high, so such a compound's gap is typically 0.6 to 1.1 eV too narrow, and can close."], "values": {"r²SCAN_gap_without_the_coupling_eV": 2.68, "r²SCAN_gap_with_the_coupling_eV": 2.67, "valence_top_at": "Γ", "conduction_bottom_at": "near k = (0, 0, 0.08)", "valence_spin_splitting_meV": 0, "valence_spin_splitting_coefficient_α_eV_Å": 0, "conduction_spin_splitting_meV": 0, "conduction_spin_splitting_coefficient_α_eV_Å": 0}, "structure": {"cell": {"a": 6.096, "b": 13.746, "c": 6.038}, "sites": [["Rb", "4g", 0, 0.25, 0.2318], ["Ag", "4c", 0, 0, 0], ["Mg", "4b", 0.25, 0, 0.5], ["S", "8m", 0, 0.1101, 0.6997]], "relaxed_in": "r²SCAN+rVV10", "starting_structure": "a calculated one from the Alexandria database"}, "ground_state": {"method": "r²SCAN+rVV10", "program": "dft", "energy_above_hull_meV_per_atom": 4, "magnetic_order": "none"}, "notes_on_the_results": {"notes": ["Without the coupling, neither edge is a threefold level that lies clear of the other bands, so no split-off energy is given."]}, "run_times": {"this_property": ["r²SCAN single point, 2 runs (10 atoms): 14 s (36 k-points) and 19 s (144 k-points) on 4 vCPUs (Intel Xeon).", "r²SCAN single point with band energies, 3 runs (10 atoms, 36 k-points): from 8 s (bands at 4 k-points) to 27 s (bands at 63 k-points) on 4 vCPUs (Intel Xeon), summing to 44 s.", "r²SCAN+SOC single point with band energies (10 atoms, 36 k-points, with a search for the band edges over many further k-points): 7 s on 16 vCPUs (AMD EPYC).", "Together these used 7.0 vCPU-minutes."]}}